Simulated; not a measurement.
{"material": "amorphous Al₀.₈Si₀.₂O₀.₉₇N₀.₄₂ on GaN", "family": "amorphous insulators on GaN and silicon carbide", "design": {"channel": "GaN", "host": "Al", "guest": "Si", "share": 0.2, "nitrogen": 0.3}, "what": "one cell of amorphous Al₀.₈Si₀.₂O₀.₉₇N₀.₄₂", "formula": "Al42N22O52Si11", "method": "Quenched from the melt with the learned potential PET-MAD, which also gave the vibrations, and relaxed with its cell in r²SCAN (our DFT code). The gap with vibrations is from one snapshot, so its difference from the gap at rest is noisy. A gap is at Γ. It passes over one filled level for every 20 anions, and up to as many empty ones that are spread over fewer than ten atoms. Our DFT code is version 0.2.0, and VASP is version 6.6.1, in our patched build r10. PET-MAD gives forces in two ways, as the gradient of its energy and by a quicker direct prediction, which needn't agree with it. This cell was quenched with the gradient, and the glasses in the method's own check against measurements with the direct forces. The optical permittivity is from r²SCAN in VASP.", "check_against_measurements": {"summary": "Barriers for holes were compared with 18 photoemission values from three groups, mostly of simple oxides on GaN. A change of insulator within one group's values was 0.63 eV off, against 1.03 eV for predicting no change, but among the metal oxides alone it was hardly better than predicting no change. Barriers for electrons failed the same check (1.6 eV off, no better than no change), and oxynitrides, the interface's own dipole and the other properties are unchecked.", "properties": {"barrier for holes": {"bar": "missed, with an error in a change of 0.63 eV, where 0.5 was allowed and predicting no change gives 1.03", "least_change_taken_as_resolved": "0.65 eV"}}, "failed": {"barrier for electrons": "an error in a change of 1.63 eV, against a bar of 0.50 and 1.60 for predicting no change"}}, "known_limit": "Against 12 measured cases on GaN and SiC, ten of this method's conduction edges were within about 0.8 eV, as often high as low. MgO's was about 3 eV too low, and that of an oxide of Al and Ti 1.5 eV too high. So a change in the barrier for electrons between insulators was no better than predicting none.", "caveats": ["By our own rule, a cell is partly crystallised if its cations' strongest Bragg peak is over half a perfect crystal's. Glassy ones have 0.15 to 0.4 of it, and some lie between.", "The hybrid's gaps of these glasses can miss those of real films by about 2 eV either way. Silica's is 9.9 eV against a measured 8.9 (Afanas'ev and Stesmans, 2000), and MgO's barriers on GaN are 2.3 eV for holes and 0.1 for electrons, against a measured 1.2 and 2.8 (Supardan and colleagues, 2019)."], "quench_ps": 13.8, "partly_crystallised": false, "density_g_cm3": 2.87, "optical_permittivity_zz": 3.002, "gap_ev": {"r2scan": 3.658, "hse06": 4.548, "dielectric_dependent_pbe0": 6.022, "dielectric_dependent_pbe0_with_vibrations": 5.785}, "cations": {"Al": {"anions_around": 4.286, "median_bond_angstrom": 1.827}, "Si": {"anions_around": 4.0, "median_bond_angstrom": 1.681}}, "largest_force_left_ev_angstrom": 0.047, "structure_from_learned_potential": {"lattice_angstrom": [[11.418, 0.0, 0.0], [0.0, 11.418, 0.0], [0.0, 0.0, 11.418]], "sites_fractional": [["O", 0.6342, 0.8596, 0.7631], ["Si", 0.2569, 0.5071, 0.348], ["O", 0.6752, 0.1969, 0.4809], ["Al", 0.8863, 0.9916, 0.2431], ["O", 0.2028, 0.1988, 0.7759], ["O", 0.565, 0.0653, 0.6933], ["O", 0.7975, 0.1064, 0.0516], ["O", 0.4319, 0.1668, 0.8712], ["Al", 0.4735, 0.7105, 0.0547], ["Al", 0.7305, 0.3738, 0.7859], ["O", 0.6931, 0.7202, 0.3447], ["O", 0.3909, 0.2784, 0.1191], ["O", 0.887, 0.4017, 0.8323], ["N", 0.4128, 0.1908, 0.3693], ["Si", 0.6556, 0.96, 0.6689], ["O", 0.1438, 0.8082, 0.1907], ["Al", 0.3713, 0.6569, 0.5866], ["N", 0.0045, 0.0364, 0.1565], ["Al", 0.823, 0.7867, 0.2923], ["Al", 0.339, 0.1947, 0.5213], ["Al", 0.8804, 0.5578, 0.1586], ["Al", 0.2381, 0.4956, 0.9389], ["Si", 0.353, 0.797, 0.8066], ["Al", 0.073, 0.1165, 0.7664], ["Al", 0.8004, 0.2176, 0.3763], ["Al", 0.4026, 0.0396, 0.2733], ["O", 0.6373, 0.4984, 0.8631], ["Al", 0.0071, 0.8442, 0.4842], ["Si", 0.2199, 0.0186, 0.4063], ["Al", 0.3142, 0.0711, 0.7811], ["O", 0.5615, 0.0453, 0.2692], ["O", 0.1329, 0.9304, 0.4702], ["O", 0.2081, 0.6451, 0.5904], ["N", 0.5215, 0.6701, 0.5191], ["Al", 0.1397, 0.9627, 0.1623], ["O", 0.2227, 0.4079, 0.0608], ["O", 0.986, 0.4548, 0.125], ["O", 0.0037, 0.2678, 0.0236], ["O", 0.3883, 0.5987, 0.12], ["Al", 0.8451, 0.0988, 0.7794], ["Si", 0.6489, 0.6178, 0.2462], ["O", 0.5936, 0.9035, 0.5455], ["N", 0.3529, 0.8108, 0.6524], ["N", 0.5948, 0.9076, 0.03], ["Al", 0.5626, 0.1878, 0.7821], ["Al", 0.4888, 0.5552, 0.8388], ["Al", 0.4477, 0.1724, 0.0268], ["Al", 0.0735, 0.7029, 0.2771], ["O", 0.823, 0.6784, 0.7603], ["Al", 0.6512, 0.7543, 0.5037], ["N", 0.7212, 0.204, 0.8428], ["O", 0.7871, 0.0053, 0.6735], ["N", 0.7663, 0.8892, 0.1832], ["O", 0.791, 0.0942, 0.2938], ["N", 0.3896, 0.9347, 0.8621], ["O", 0.3606, 0.9659, 0.4306], ["O", 0.7891, 0.3553, 0.6336], ["O", 0.1917, 0.1599, 0.4637], ["Si", 0.8968, 0.7047, 0.6459], ["Al", 0.0834, 0.9376, 0.8999], ["O", 0.166, 0.988, 0.7698], ["Al", 0.6789, 0.3799, 0.1807], ["Al", 0.0129, 0.4832, 0.7609], ["Al", 0.2056, 0.3375, 0.7064], ["O", 0.1465, 0.4474, 0.4318], ["N", 0.0093, 0.8049, 0.6385], ["O", 0.3529, 0.5536, 0.4491], ["O", 0.8002, 0.7394, 0.5438], ["Al", 0.6589, 0.0198, 0.1427], ["O", 0.0242, 0.8037, 0.9452], ["O", 0.059, 0.3689, 0.6487], ["N", 0.2122, 0.7533, 0.8184], ["N", 0.1944, 0.6051, 0.265], ["O", 0.1961, 0.6359, 0.0093], ["O", 0.401, 0.0495, 0.104], ["Al", 0.5748, 0.1786, 0.3559], ["O", 0.9525, 0.1692, 0.6841], ["N", 0.5409, 0.4217, 0.5044], ["N", 0.3316, 0.3279, 0.6096], ["Al", 0.0982, 0.3479, 0.1224], ["Al", 0.9055, 0.3976, 0.9907], ["O", 0.9259, 0.6882, 0.2239], ["O", 0.5987, 0.1645, 0.0568], ["Al", 0.3982, 0.4418, 0.101], ["O", 0.5596, 0.4398, 0.0987], ["O", 0.0387, 0.6974, 0.4268], ["N", 0.7506, 0.513, 0.2325], ["O", 0.3393, 0.4177, 0.2747], ["Si", 0.7047, 0.8135, 0.0678], ["Al", 0.3429, 0.9377, 0.0189], ["Al", 0.0911, 0.2848, 0.3986], ["O", 0.7921, 0.7841, 0.9655], ["Al", 0.8795, 0.6795, 0.9013], ["O", 0.1911, 0.9676, 0.0118], ["Al", 0.0881, 0.5786, 0.5177], ["Al", 0.2596, 0.6912, 0.1449], ["Al", 0.5471, 0.8713, 0.8834], ["N", 0.4657, 0.7152, 0.8833], ["N", 0.2402, 0.036, 0.2629], ["N", 0.6283, 0.679, 0.107], ["Al", 0.1695, 0.783, 0.6661], ["Al", 0.9547, 0.1164, 0.0327], ["O", 0.1533, 0.2834, 0.255], ["N", 0.0158, 0.5955, 0.8713], ["Al", 0.9306, 0.295, 0.5955], ["N", 0.9727, 0.059, 0.8812], ["N", 0.5683, 0.3281, 0.7067], ["O", 0.9159, 0.8868, 0.3647], ["Si", 0.5018, 0.548, 0.4401], ["O", 0.9701, 0.5713, 0.6211], ["Al", 0.6756, 0.5162, 0.0146], ["Si", 0.458, 0.4012, 0.6314], ["O", 0.3612, 0.8095, 0.1015], ["O", 0.4263, 0.5335, 0.694], ["Si", 0.72, 0.2117, 0.9938], ["Al", 0.3168, 0.2652, 0.2569], ["O", 0.5335, 0.5616, 0.3037], ["O", 0.3922, 0.4744, 0.9306], ["Al", 0.4252, 0.9353, 0.5717], ["Al", 0.653, 0.3247, 0.5646], ["Si", 0.1116, 0.6961, 0.9089], ["O", 0.8295, 0.5614, 0.0072], ["N", 0.9377, 0.2733, 0.4369], ["O", 0.1753, 0.4484, 0.8079], ["O", 0.3563, 0.0721, 0.6263], ["O", 0.6723, 0.2797, 0.2893], ["N", 0.7574, 0.3475, 0.0397]]}, "structure_after_r2scan": {"lattice_angstrom": [[11.256, 0.111, -0.095], [0.111, 11.505, -0.001], [-0.095, -0.001, 11.538]], "sites_fractional": [["O", 0.6327, 0.8586, 0.7628], ["Si", 0.2568, 0.5095, 0.3473], ["O", 0.678, 0.198, 0.4806], ["Al", 0.886, 0.991, 0.2438], ["O", 0.2028, 0.1992, 0.7756], ["O", 0.5671, 0.0672, 0.6963], ["O", 0.7972, 0.1091, 0.0555], ["O", 0.4299, 0.1676, 0.8705], ["Al", 0.4706, 0.7055, 0.0527], ["Al", 0.7294, 0.3718, 0.7841], ["O", 0.6918, 0.7223, 0.3437], ["O", 0.3922, 0.2808, 0.1208], ["O", 0.8869, 0.4024, 0.8344], ["N", 0.4159, 0.1888, 0.369], ["Si", 0.6561, 0.9591, 0.6719], ["O", 0.1409, 0.8055, 0.1892], ["Al", 0.3721, 0.6566, 0.587], ["N", 0.0038, 0.0343, 0.1574], ["Al", 0.8207, 0.7885, 0.2909], ["Al", 0.3409, 0.19, 0.521], ["Al", 0.881, 0.5585, 0.1575], ["Al", 0.2333, 0.4976, 0.9381], ["Si", 0.3521, 0.7968, 0.8067], ["Al", 0.0723, 0.1187, 0.7704], ["Al", 0.8048, 0.2174, 0.3794], ["Al", 0.403, 0.0424, 0.2681], ["O", 0.6356, 0.4947, 0.8626], ["Al", 0.0088, 0.8431, 0.4828], ["Si", 0.2217, 0.0148, 0.4044], ["Al", 0.3137, 0.0697, 0.7812], ["O", 0.5637, 0.0474, 0.2622], ["O", 0.1324, 0.9311, 0.4679], ["O", 0.2085, 0.6417, 0.5931], ["N", 0.5228, 0.6698, 0.5199], ["Al", 0.1403, 0.958, 0.1615], ["O", 0.2233, 0.4112, 0.0602], ["O", 0.9867, 0.4536, 0.1249], ["O", 0.0072, 0.2668, 0.0267], ["O", 0.3875, 0.5977, 0.1202], ["Al", 0.844, 0.1014, 0.781], ["Si", 0.6483, 0.619, 0.2469], ["O", 0.5921, 0.904, 0.549], ["N", 0.351, 0.8092, 0.6536], ["N", 0.5945, 0.9117, 0.0262], ["Al", 0.5609, 0.189, 0.783], ["Al", 0.4858, 0.5541, 0.8376], ["Al", 0.443, 0.1749, 0.0252], ["Al", 0.072, 0.7038, 0.2775], ["O", 0.8228, 0.6832, 0.7586], ["Al", 0.6498, 0.7561, 0.5023], ["N", 0.7214, 0.2069, 0.8453], ["O", 0.7891, 0.0031, 0.6793], ["N", 0.7653, 0.8918, 0.1818], ["O", 0.7957, 0.092, 0.305], ["N", 0.3889, 0.9329, 0.8618], ["O", 0.3629, 0.9665, 0.4354], ["O", 0.7892, 0.3554, 0.6344], ["O", 0.1932, 0.1577, 0.4591], ["Si", 0.8977, 0.707, 0.6458], ["Al", 0.0823, 0.9391, 0.9004], ["O", 0.1651, 0.9904, 0.7747], ["Al", 0.6811, 0.3811, 0.1838], ["Al", 0.0121, 0.4827, 0.7612], ["Al", 0.2062, 0.3359, 0.7063], ["O", 0.1473, 0.4495, 0.4304], ["N", 0.0102, 0.8044, 0.6354], ["O", 0.3522, 0.5583, 0.4479], ["O", 0.7999, 0.7409, 0.5429], ["Al", 0.6569, 0.0212, 0.1344], ["O", 0.0203, 0.8065, 0.9383], ["O", 0.0576, 0.3691, 0.6492], ["N", 0.2115, 0.7512, 0.8172], ["N", 0.1924, 0.6037, 0.2607], ["O", 0.1949, 0.6385, 0.0079], ["O", 0.3976, 0.0533, 0.1007], ["Al", 0.5806, 0.1747, 0.3533], ["O", 0.95, 0.1704, 0.6859], ["N", 0.5392, 0.4227, 0.5055], ["N", 0.3305, 0.325, 0.6068], ["Al", 0.102, 0.3482, 0.1236], ["Al", 0.9065, 0.3975, 0.9912], ["O", 0.9228, 0.6884, 0.2227], ["O", 0.5964, 0.1677, 0.0529], ["Al", 0.3969, 0.4431, 0.0992], ["O", 0.5599, 0.4408, 0.0989], ["O", 0.0411, 0.6963, 0.4263], ["N", 0.7521, 0.5138, 0.2322], ["O", 0.344, 0.4215, 0.2772], ["Si", 0.7023, 0.8141, 0.0695], ["Al", 0.346, 0.9371, 0.0185], ["Al", 0.095, 0.2851, 0.3983], ["O", 0.7878, 0.7796, 0.968], ["Al", 0.8756, 0.6775, 0.9005], ["O", 0.1907, 0.9635, 0.0128], ["Al", 0.0878, 0.5776, 0.5189], ["Al", 0.2572, 0.6913, 0.1442], ["Al", 0.5486, 0.8684, 0.8829], ["N", 0.4666, 0.7138, 0.8833], ["N", 0.242, 0.026, 0.2628], ["N", 0.6265, 0.6826, 0.1105], ["Al", 0.1701, 0.7783, 0.6656], ["Al", 0.9564, 0.117, 0.0354], ["O", 0.1588, 0.2849, 0.2563], ["N", 0.0161, 0.5947, 0.8718], ["Al", 0.9316, 0.2944, 0.595], ["N", 0.9719, 0.063, 0.8839], ["N", 0.5679, 0.3271, 0.7057], ["O", 0.9169, 0.8839, 0.3624], ["Si", 0.503, 0.5494, 0.4406], ["O", 0.97, 0.5728, 0.6223], ["Al", 0.6765, 0.5078, 0.0126], ["Si", 0.4556, 0.4009, 0.6293], ["O", 0.3611, 0.808, 0.0992], ["O", 0.4246, 0.5323, 0.693], ["Si", 0.7194, 0.2141, 0.9947], ["Al", 0.325, 0.2725, 0.26], ["O", 0.535, 0.5628, 0.3061], ["O", 0.3906, 0.4768, 0.9302], ["Al", 0.4225, 0.9329, 0.5751], ["Al", 0.6524, 0.3234, 0.5647], ["Si", 0.1097, 0.6985, 0.9064], ["O", 0.8284, 0.5593, 0.0064], ["N", 0.9411, 0.2761, 0.4383], ["O", 0.1756, 0.4464, 0.8069], ["O", 0.355, 0.07, 0.6287], ["O", 0.6749, 0.2787, 0.2883], ["N", 0.7579, 0.3482, 0.0415]]}, "run_times": ["r²SCAN and HSE06 on the channel's crystal in our DFT code (4 atoms): 11 s on 16 vCPUs (Intel Xeon).", "melt and quench of the insulator on the channel with PET-MAD, 10 runs (312 atoms): 1,148 to 1,841 s each on 16 vCPUs (AMD EPYC).", "r²SCAN relaxation of the stack in our DFT code, 10 runs (402 atoms): 343 to 545 s each on 16 vCPUs (AMD EPYC, Intel Xeon).", "melt, quench and vibrations of the glass with PET-MAD, on its energy's gradient, 6 runs (127 atoms): 3,241 to 4,919 s each on 4 vCPUs (AMD EPYC, Intel Xeon).", "r²SCAN relaxation of the glass in our DFT code, 6 runs (127 atoms): 77 to 167 s each on 16 vCPUs (AMD EPYC).", "levels of the glass in our DFT code, once with HSE06 and twice with dielectric-dependent PBE0, 6 runs (127 atoms): 122 to 222 s each on 16 vCPUs (AMD EPYC, Intel Xeon)."]}